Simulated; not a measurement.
{"formula": "BaRhGe3", "space_group": "I4mm", "property": "shifts of the vibrations at Γ with pressure", "method": {"name": "harmonic modes at Γ, from force constants by perturbation theory in r²SCAN, in cells with 2% less and more volume, with the shape and atoms relaxed", "program": "The DFT code, with our own scripts for the modes and their slopes", "known_error": "In our only test on a metal, Sb, the slope was nearly twice the measured one, while in 14 insulators without moments, half of 62 measured slopes, all under 10 cm⁻¹ per GPa, were met within 0.4."}, "notes": ["A Grüneisen parameter is −d ln ν/d ln V, and a slope is that times the frequency over the bulk modulus, both at zero pressure and 0 K.", "In our tests, two codes' Grüneisen parameters differed by up to 0.15 for lines above 170 cm⁻¹, and mostly by up to 0.4 for those from 90 to 150, and none under 90 was compared. For a line near 90 cm⁻¹ that pressure softens fast, they were −5.9 and −4.4.", "In our tests on 20 non-magnetic metals in r²SCAN, 1.5 times the k-points along each axis changed the highest line's Grüneisen parameter by 3% or less in 18, and by 10 and 14% in the other two.", "The k-points can move a metal's low modes far: in our tests a denser mesh raised one by half in one metal, and made a large imaginary one real in another."], "caution": "Some of these results are doubtful; see the notes after them.", "values": {"highest_mode_slope_cm-1_per_GPa": 5.3, "highest_mode_gruneisen_parameter": 2.12, "least_gruneisen_parameter_of_modes_from_50_cm-1": 1.2, "modes": [{"frequency_cm-1": 107, "symmetry": "E", "allowed_in": "Raman and infrared", "gruneisen_parameter": 1.6, "slope_cm-1_per_GPa": 2.0, "kinetic_energy_and_motion": "Ge 41%, Ba 34%, Rh 24%"}, {"frequency_cm-1": 118, "symmetry": "E", "allowed_in": "Raman and infrared", "gruneisen_parameter": 1.2, "slope_cm-1_per_GPa": 1.7, "kinetic_energy_and_motion": "Ge 80%"}, {"frequency_cm-1": 121, "symmetry": "A1", "allowed_in": "Raman and infrared", "gruneisen_parameter": 1.7, "slope_cm-1_per_GPa": 2.5, "kinetic_energy_and_motion": "Ba 60%, Ge 27%"}, {"frequency_cm-1": 144, "symmetry": "E", "allowed_in": "Raman and infrared", "gruneisen_parameter": 1.9, "slope_cm-1_per_GPa": 3.3, "kinetic_energy_and_motion": "Ge 70%, Ba 28%"}, {"frequency_cm-1": 147, "symmetry": "B1", "allowed_in": "Raman", "gruneisen_parameter": 1.6, "slope_cm-1_per_GPa": 2.9, "kinetic_energy_and_motion": "Ge 100%"}, {"frequency_cm-1": 181, "symmetry": "A1", "allowed_in": "Raman and infrared", "gruneisen_parameter": 2.68, "slope_cm-1_per_GPa": 5.7, "kinetic_energy_and_motion": "Ge 69%, Rh 26%; stretches Rh–Ge"}, {"frequency_cm-1": 199, "symmetry": "A1", "allowed_in": "Raman and infrared", "gruneisen_parameter": 1.53, "slope_cm-1_per_GPa": 3.6, "kinetic_energy_and_motion": "Ge 57%, Rh 38%; stretches Rh–Ge"}, {"frequency_cm-1": 212, "symmetry": "E", "allowed_in": "Raman and infrared", "gruneisen_parameter": 2.12, "slope_cm-1_per_GPa": 5.3, "kinetic_energy_and_motion": "Ge 61%, Rh 39%; stretches Rh–Ge"}], "bulk_modulus_GPa": 85, "percent_change_of_axes_for_1_percent_of_volume": {"a": 0.34, "c": 0.32}}, "structure": {"cell": {"a": 4.54, "c": 10.292}, "sites": [["Ba", "2a", 0, 0, 0], ["Rh", "2a", 0, 0, 0.3497], ["Ge", "2a", 0, 0, 0.5938], ["Ge", "4b", 0, 0.5, 0.2481]], "relaxed_in": "r²SCAN", "starting_structure": "a calculated one from the Materials Project"}, "ground_state": {"method": "r²SCAN", "program": "dft", "energy_above_hull_meV_per_atom": 11, "magnetic_order": "none"}, "notes_on_the_results": {"notes": ["If it's really a metal, free electrons largely hide the infrared lines.", "A separate calculation of its harmonic spectrum, by frozen waves, found no imaginary mode at its own wavevectors."]}, "run_times": {"this_property": ["r²SCAN relaxation in a fixed cell, 5 runs (5 atoms, 864 k-points): from 19 s (2 steps) to 30 s (3 steps) on 4 vCPUs (AMD EPYC), summing to 2.0 min.", "r²SCAN DFPT Γ-point phonons with their ground state, 3 runs (5 atoms, 864 k-points): 5.6 to 6.1 min each on 16 vCPUs (AMD EPYC), summing to 17 min.", "Together these used 4.7 vCPU-hours."]}}